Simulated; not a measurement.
{"title": "A matched pair for the selective deposition of Ru: Ru(tmm)(CO)₃, with BuSH as the inhibitor, on CoSi₂(111) and on SiO₂", "precursor": "Ru(tmm)(CO)₃ [tricarbonyl(trimethylenemethane)ruthenium]", "inhibitor": "BuSH [butanethiol]", "series": ["Selective deposition: Ru(tmm)(CO)₃ [tricarbonyl(trimethylenemethane)ruthenium], after BuSH [butanethiol], on two surfaces. The first is each member in turn, and the second is amorphous SiO₂ with 4.1 OH per nm²"], "method": "Plane-wave PAW DFT, on periodic slabs. Learned potentials quenched any glass and proposed the poses and paths, and r²SCAN+rVV10 refined the lowest, so it gives the structures, bond lengths and charges. The other functionals' energies are single points on those structures, with hybrids only where the slab has a gap. A lower pose or path may exist, and only a few sorts of first reaction were searched. On a layer those were up to three sorts at what is left of the surface, and one attack on the inhibitor.", "known_errors": "Such calculations failed our test of whether they predict a measured selectivity. A kinetic rule, which we fixed beforehand, turned their energies into a call of growth on one surface, on the other, or with no selectivity. It was right for 22 of 50 published cases (44%), where always saying “no selectivity” is right for 25. Of the 25 selective cases it got 6 and had 3 backwards, and it called 9 of the other 25 selective. Where all the functionals agreed it was right for 19 of 38. On 24 further cases it got 11, as does that same guess. This tests the slabs, the energies and that rule together, and says nothing of any one energy's accuracy. The simpler comparisons of rates that are given here weren't tested themselves, and neither they nor the methods' agreement should be read as a forecast of whether or where a film grows. Each surface is one small, ideal patch, which is taken to stay as it is. A rate is that of the most reactive site that was found, however scarce, so a face with few such sites can seem as reactive as one with many. Steps, grain boundaries, dirt, later reactions, the precursor's decomposition in the gas and the growth of nuclei are left out, so a ratio of first steps' rates isn't a film's selectivity. This method's transition states missed our check against measurements: r²SCAN+rVV10 put 18 of 19, mostly of small molecules on silicon and metals, lower against the gas than experiments do, and was off by 0.38 eV on average (76% of their mean size, or 3.7 decades in a rate at 250 °C), and rev-vdW-DF2 by 0.30 eV (59%). A second check judged r²SCAN+rVV10's mean errors by pass marks that we fixed beforehand. Its measurements are mostly of small molecules, and its desorptions mostly of weakly bound ones, near 200 K. The 55 free-energy barriers to desorption from metals were 22% off, mostly too high, which passes, but is no better than guessing one value for all (rev-vdW-DF2 was 30% off, mostly too low, and misses). Without Au and Ag r²SCAN+rVV10's error is 32%, which would miss. The 31 on bare oxides and graphite were 18% off, which passes (rev-vdW-DF2 was 29% off, and misses). The 20 prefactors of desorption were 1.5 decades off, mostly too high, which only just passes, but is no better than guessing one value for all. The 16 free-energy barriers to a first reaction on metals were 26% off, mostly too low, which misses (rev-vdW-DF2 was 26% off, mostly too low, and misses). The 14 free-energy barriers to a layer's decomposition on metals were 51% off, mostly too high, which misses, and is no better than guessing one value for all (rev-vdW-DF2 was 50% off, and misses). The worst was four times too high, in a perfect layer that left its fragments no free site, and 3 more layers gave no value. The 10 chances that a precursor reacts at a collision were 4.2 decades off, too high in 8, which misses, and is no better than guessing one value for all (rev-vdW-DF2 was 4.0 decades off, too high in 8, and misses). About half of those references are our estimates from the dose that saturates a face, whereas the calculation is for its best site. The 12 chances that H₂ or CH₄ reacts at a collision with a metal were 1.6 decades off, too high in 12, which passes (rev-vdW-DF2 was 1.0 decades off, too high in 10, and passes). The 43 full layers' densities were 27% off, which misses. On metals the outcome was right for 42 of 43 molecules that react on heating, and 18 of 27 that leave whole, which misses. Another 5 of its slowest cases hadn't ended. No rate was checked for a precursor of Mo, Ru or Hf, on a native oxide, or for any precursor on a layer. The SiO₂ slab isn't in its lowest form. The values here count from the slab as it was prepared, unless they say otherwise.", "definitions": "Energies are electronic ones, in eV, with no zero-point term. A binding energy, a top and a reaction energy count from the surface and the molecule apart, and are negative where they lie lower. A reaction's top is its highest saddle, or what stands in for one, and its products may lie higher still. Its barrier is that top above the whole molecule's bound state, as it's given. No barrier was searched between that state and the gas or a path's start, so the desorption barrier is taken as the binding's size. A reaction's values are those of the site where its path was followed, and its product may lie lower at another. A table of the fastest reaction's rates takes each method's own fastest at each temperature. But on a layer each reaction's way in from the gas was followed too, and gives the top where it's the harder step. A layer's loss counts from the intact layer, with any co-reactant apart. It's that of one of the better-held molecules, so a weaker one may go sooner, and the last ones later. A method that has no value for it is given r²SCAN+rVV10's in the fates. Those and the uptakes are a freshly dosed layer's, before any co-reactant. A star marks what is bound to the surface, and ·H a molecule or ligand that has taken up a hydrogen.", "rates": {"about": "Rates are by transition-state theory, from each named method's energies on r²SCAN+rVV10's structures, with a value for each temperature. The spread is the range of the methods' logarithms. rev-vdW-DF2 and optB88-vdW are close kin, so their agreement shows little. Gases are ideal, with their translation, rigid rotation, symmetry number and spin. Calculated vibrations are r²SCAN+rVV10's harmonic ones, of the whole molecule and of the surface's light atoms that it engages. A small imaginary one counts as real, and any under 50 cm⁻¹ is raised to that. Estimated vibrations come from a rule of ours, which turns a gas's rigid motions into soft vibrations and is fitted to calculated ones, so their prefactors are only typical ones. On 919 calculated states, most of them outside that fit, it misses the free energy's thermal part by 12% on average (about 13-fold in a rate at 280 °C), and by far more with bulky ligands, so it's shifted to match a like calculated state where there is one. For a bulky precursor that is bonded or reacting on an insulator's layer, that shift instead comes from fits of ours to how tightly its structure is held, made on about 4,000 calculated states. With each face left out in turn, they miss those states' thermal part by 5% on average (about threefold in a rate at 250 °C). They're less sure in the most crowded states, and at a top that is no saddle. On a conductor's layer the same fits are used, and are less sure, since they were made on insulators. They're corrected there by half of their mean miss on the clean face, for that precursor or else for others. Every site is taken to cover 0.2 nm², to match the calculated one, to ignore its neighbours and to trap each molecule that strikes it while it's empty. Desorption follows from that by detailed balance. “At once” marks a constant over kT/h, about 10¹³ s⁻¹, where this theory fails and no spread is given. A reaction's rate is how fast an unreacted site is converted for good, if that were its only reaction. A product can fall back until its by-product leaves, or until a further step uses it up, which is assumed to take a second. Only the time that a site spends unreacted is counted, so a rate can exceed that step's. A layer's group that leaves as a molecule counts as lost only once it's in the gas. An H atom that splits off an arriving molecule on a metal is assumed not to return. The rate includes the wait for a molecule, so it can't exceed the collisions, and methods that all reach that limit may still differ on the barrier. Tunnelling, other conformers and a weakly bound molecule's free gliding are left out, so the spread isn't the whole error. These are single steps on an ideal face, and not rates of growth.", "celsius": [150, 250, 350], "pressures_Pa": {"precursor": 10, "inhibitor": 100}}, "surfaces": {"CoSi₂(111)": {"is": "bare CoSi₂(111), ending in a Si–Co–Si trilayer", "work_function_eV": {"r²SCAN+rVV10": 5.33}}, "SiO₂": {"is": "amorphous SiO₂ with 4.1 OH per nm²", "note": "This is one patch of 1.5 nm² of one glass, whose sites differ from each other and from other patches'. It has strained small rings, and hollows about 5 Å deep.", "its_form_here": "These are the values of another form of the surface, 0.02 eV below the prepared one in r²SCAN+rVV10, to which it relaxed once a molecule was taken off.", "slab's_band_edges_from_the_vacuum_eV": {"r²SCAN+rVV10": {"highest_filled": -7.92, "lowest_empty": -1.73}, "HSE06-D3(BJ)": {"highest_filled": -8.86, "lowest_empty": -1.55}}}}, "precursor_on_the_clean_surfaces": {"CoSi₂(111)": {"cell": "1.10 nm², 81 atoms before the gas, 3×3 k-points and 540 eV", "doubts": ["Some of these results are doubtful; see the notes after them."], "whole_molecule": {"held_by": "1 bond between its Ru and the face's Si, 2 bonds between its C and the face's Si and 2 bonds between its C and the face's Co", "shortest_distances_Å": {"its Ru to the face's Si": 2.25, "its C to the face's Si": 1.94, "its C to the face's Co": 1.95}, "its_most_stretched_bond": "Ru–C, by 43%", "bader_charge_of_the_bound_molecule_e": -1.92, "binding_energy_eV": {"r²SCAN+rVV10": -3.16, "rev-vdW-DF2": -2.51, "optB88-vdW": -2.35, "spread": "0.81 eV (26%)"}, "vibrations": "calculated"}, "fastest_reaction_by_r²SCAN+rVV10_at_250_C": {"equation": "Ru(tmm)(CO)₃ → Ru(tmm)(CO)₂* + CO*, with further changes of bonds", "doubts": ["Its top is the highest structure on the lowest way through all that DFT's search calculated, and may be no true saddle.", "Some of these results are doubtful; see the notes after them."], "sort": "scission of its Ru–CO bond", "lengths_at_its_top_Å": {"Ru–C, parting": 2.31}, "bader_charge_of_the_gas's_atoms_at_its_end_e": -1.65, "barrier_eV": {"r²SCAN+rVV10": 0.08, "rev-vdW-DF2": 0.09, "optB88-vdW": 0.07, "spread": "0.02 eV"}, "reaction_energy_eV": {"r²SCAN+rVV10": -3.14, "rev-vdW-DF2": -2.47, "optB88-vdW": -2.37, "spread": "0.77 eV (25%)"}, "vibrations": "calculated", "log10_prefactor_per_second_at_250_C": 13.0, "notes_on_the_results": {"doubts": ["An approximate top stands in for its transition state, so its rate is rough. By r²SCAN+rVV10 at 250 °C its product mostly falls back, so its rate rests on the assumed further step, and would be higher if that is quicker, as when its parts move apart on the metal or one of them desorbs.", "Bonds other than its own changed too, and the energies include that."]}}, "notes_on_the_results": {"doubts": ["The face has rearranged under the bound molecule, in that 3 of its Si–Si bonds parted. The binding includes that, and no barrier to it was searched for.", "The bound molecule has a bond far longer than in the gas (Ru–C, by 43%), so it's only loosely called whole. Its binding, and the barriers that count from it, are those of a molecule that has already opened or partly come apart.", "The search for poses also met a reacted state (Ru(tmm)(CO)₃ → RuC₂O₂* + C₄H₆* + CO*) at about -4.0 eV in r²SCAN+rVV10, below the bound molecule and every product on the surface that is given. No path to it is given, so the molecule may be held more firmly than these values and rates suggest."]}}, "SiO₂": {"cell": "1.45 nm², 101 atoms before the gas, 1×1 k-points and 540 eV", "whole_molecule": {"held_by": "1 hydrogen bond between its O and the face's H", "shortest_distances_Å": {"its O to the face's H": 2.04}, "bader_charge_of_the_bound_molecule_e": 0.04, "binding_energy_eV": {"r²SCAN+rVV10": -0.86, "rev-vdW-DF2": -0.73, "optB88-vdW": -1.06, "HSE06-D3(BJ)": -0.93, "ωB97M-V": -0.89, "spread": "0.33 eV (38%)"}, "vibrations": "calculated", "desorption": {"log10_prefactor_per_second_at_250_C": 17.6, "log10_rate_constant_per_second": {"r²SCAN+rVV10": [8.8, 10.5, 11.6], "rev-vdW-DF2": [10.3, 11.7, 12.7], "optB88-vdW": [6.3, 8.5, 9.9], "HSE06-D3(BJ)": [7.9, 9.8, 11.0], "ωB97M-V": [8.4, 10.2, 11.4], "spread": [4.0, 3.2, 2.8]}}}, "fastest_reaction_by_r²SCAN+rVV10_at_250_C": {"equation": "O–H* + Ru(tmm)(CO)₃ → O–Ru(CO)₃(tmm·H)*", "doubts": ["Some of these results are doubtful; see the notes after them."], "sort": "addition of the face's O–H to its tmm ligand and its Ru", "lengths_at_its_top_Å": {"O–H, parting": 1.51, "H–C, forming": 1.3, "Ru–O, forming": 3.41}, "bader_charge_of_the_gas's_atoms_at_its_end_e": 0.73, "barrier_eV": {"r²SCAN+rVV10": 1.03, "rev-vdW-DF2": 0.96, "optB88-vdW": 0.96, "HSE06-D3(BJ)": 1.05, "ωB97M-V": 1.02, "spread": "0.09 eV (9%)"}, "reaction_energy_eV": {"r²SCAN+rVV10": -1.23, "rev-vdW-DF2": -1.05, "optB88-vdW": -1.39, "HSE06-D3(BJ)": -1.19, "ωB97M-V": -1.33, "spread": "0.34 eV (28%)"}, "vibrations": "calculated", "log10_prefactor_per_second_at_250_C": 12.0, "notes_on_the_results": {"doubts": ["By r²SCAN+rVV10 at 250 °C its product mostly falls back, so its rate rests on the assumed further step, and would be higher if that is quicker.", "Its reaction energy is that of a lower form of the product, to which no way was calculated."]}}, "other_reactions": [{"equation": "Ru(tmm)(CO)₃ → Ru(tmm)(CO)₂* + CO", "doubts": ["Some of these results are doubtful; see the notes after them."], "r²SCAN+rVV10": {"reaction_energy_with_the_by_product_in_the_gas_eV": 0.93}, "notes_on_the_results": {"doubts": ["Its saddle is very loose, or another motion's."]}}]}}, "inhibitor_on_the_clean_surfaces": {"CoSi₂(111)": {"cell": "1.10 nm², 81 atoms before the gas, 3×3 k-points and 510 eV", "whole_molecule": {"held_by": "1 bond between its S and the face's Co", "shortest_distances_Å": {"its S to the face's Co": 2.25}, "bader_charge_of_the_bound_molecule_e": 0.08, "binding_energy_eV": {"r²SCAN+rVV10": -1.29, "rev-vdW-DF2": -1.11, "optB88-vdW": -1.11, "spread": "0.18 eV (14%)"}, "vibrations": "calculated", "desorption": {"log10_prefactor_per_second_at_250_C": 17.9, "log10_rate_constant_per_second": {"r²SCAN+rVV10": [3.7, 6.4, 8.2], "rev-vdW-DF2": [5.8, 8.2, 9.7], "optB88-vdW": [5.9, 8.2, 9.7], "spread": [2.2, 1.8, 1.5]}}}, "fastest_reaction_by_r²SCAN+rVV10_at_250_C": {"equation": "BuSH → SBu* + H*, by S–H scission", "sort": "scission of its S–H bond", "lengths_at_its_top_Å": {"S–H, parting": 1.59}, "bader_charge_of_the_gas's_atoms_at_its_end_e": -0.94, "barrier_eV": {"r²SCAN+rVV10": 0.44, "rev-vdW-DF2": 0.45, "optB88-vdW": 0.47, "spread": "0.03 eV (7%)"}, "top_eV": {"r²SCAN+rVV10": -0.86, "rev-vdW-DF2": -0.66, "optB88-vdW": -0.64, "spread": "0.22 eV (26%)"}, "vibrations": "calculated", "log10_prefactor_per_second_at_250_C": 13.3}, "log10_rate_of_the_fastest_reaction_per_site_per_second": {"r²SCAN+rVV10": [5.4, 5.4, 5.3], "rev-vdW-DF2": [5.4, 5.4, 5.3], "optB88-vdW": [5.4, 5.4, 5.3], "spread": [0.0, 0.0, 0.0]}, "other_reactions": [{"equation": "BuSH → C₄H₈* + HS* + H*, in which further bonds part too", "notes_on_the_results": {"doubts": ["At 250 °C its product mostly falls back.", "Bonds other than its own changed too, and the energies include that."]}}]}, "SiO₂": {"cell": "1.45 nm², 101 atoms before the gas, 1×1 k-points and 540 eV", "whole_molecule": {"held_by": "2 hydrogen bonds between its S and the face's H", "shortest_distances_Å": {"its S to the face's H": 2.17}, "bader_charge_of_the_bound_molecule_e": 0.09, "binding_energy_eV": {"r²SCAN+rVV10": -0.94, "rev-vdW-DF2": -0.9, "optB88-vdW": -1.14, "HSE06-D3(BJ)": -1.03, "ωB97M-V": -0.94, "spread": "0.24 eV (26%)"}, "vibrations": "calculated", "desorption": {"log10_prefactor_per_second_at_250_C": 17.4, "log10_rate_constant_per_second": {"r²SCAN+rVV10": [7.6, 9.5, 10.8], "rev-vdW-DF2": [8.1, 9.9, 11.1], "optB88-vdW": [5.2, 7.5, 9.1], "HSE06-D3(BJ)": [6.5, 8.6, 10.0], "ωB97M-V": [7.6, 9.5, 10.8], "spread": [2.9, 2.4, 2.0]}}}, "fastest_reaction_by_r²SCAN+rVV10_at_250_C": {"equation": "OH* + BuSH → SBu* + H₂O", "sort": "condensation of its S–H with the face's O–H group", "lengths_at_its_top_Å": {"S–H, parting": 1.68, "Si–O, parting": 1.74, "H–O, forming": 1.16, "Si–S, forming": 2.47}, "barrier_eV": {"r²SCAN+rVV10": 1.61, "rev-vdW-DF2": 1.58, "optB88-vdW": 1.62, "HSE06-D3(BJ)": 1.64, "ωB97M-V": 1.73, "spread": "0.15 eV (9%)"}, "top_eV": {"r²SCAN+rVV10": 0.67, "rev-vdW-DF2": 0.68, "optB88-vdW": 0.47, "HSE06-D3(BJ)": 0.61, "ωB97M-V": 0.79, "spread": "0.32 eV (48%)"}, "desorption_barrier_of_the_by_product_eV": {"r²SCAN+rVV10": 0.2, "rev-vdW-DF2": 0.06, "optB88-vdW": 0.13, "HSE06-D3(BJ)": 0.06, "ωB97M-V": 0.17, "spread": "0.14 eV (70%)"}, "vibrations": "calculated", "log10_prefactor_per_second_at_250_C": 11.9}, "log10_rate_of_the_fastest_reaction_per_site_per_second": {"r²SCAN+rVV10": [-8.5, -7.0, -5.9], "rev-vdW-DF2": [-8.6, -7.1, -6.0], "optB88-vdW": [-6.6, -5.1, -4.3], "HSE06-D3(BJ)": [-7.8, -6.4, -5.4], "ωB97M-V": [-10.0, -8.1, -6.9], "spread": [3.4, 3.0, 2.6]}, "other_reactions": [{"equation": "BuSH → SBu* + H*, by S–H scission, opening one of the face's Si–O bonds", "notes_on_the_results": {"doubts": ["At 250 °C its product mostly falls back.", "A path with a saddle 0.12 eV lower was passed over, for its poorer product or its other stages."]}}]}}, "inhibitor_layers": {"CoSi₂(111)": {"form": "a layer of C₄H₉S and H from BuSH, held by S–Si bonds (BuSH → C₄H₉S* + H*)", "molecules_in_the_cell": 4, "molecules_per_nm2": 3.6, "height_Å": 5.9, "bonds_to_the_face": {"S–Co": {"for_each_molecule": 1.0, "mean_Å": 2.32}, "S–Si": {"for_each_molecule": 1.0, "mean_Å": 2.2}}, "share_of_the_face_hidden_from_above": 0.95, "widest_opening_from_above_Å": 1.4, "widest_opening_with_one_missing_Å": 3.3, "energy_of_adding_the_first_eV": {"r²SCAN+rVV10": -2.46, "rev-vdW-DF2": -2.06, "optB88-vdW": -2.02, "spread": "0.44 eV (18%)"}, "loss_by_heat": {"equation": "C₄H₉S* → C₄H₉* + S*", "doubts": ["Some of these results are doubtful; see the notes after them."], "top_eV": {"r²SCAN+rVV10": 1.59, "rev-vdW-DF2": 1.39, "optB88-vdW": 1.34, "spread": "0.25 eV (16%)"}, "reaction_energy_eV": {"r²SCAN+rVV10": -0.69, "rev-vdW-DF2": -0.73, "optB88-vdW": -0.81, "spread": "0.12 eV (17%)"}, "vibrations": "calculated and estimated", "log10_rate_of_crossing_its_top_per_molecule_per_second": {"r²SCAN+rVV10": [-5.0, -1.4, 1.0], "rev-vdW-DF2": [-2.6, 0.5, 2.6], "optB88-vdW": [-2.0, 1.0, 3.0], "spread": [3.0, 2.4, 2.0]}, "notes_on_the_results": {"doubts": ["In C₄H₉S* → C₄H₉* + S* nothing was followed to the gas. Its products lie where the path ended, which may be far above their lowest places. So the molecule may decompose nearly as fast as it crosses that top.", "The layer is crowded, in that its weakest molecule gains 0.6 eV less than a lone one in r²SCAN+rVV10. Any one molecule's loss can relieve that, so a fast loss may only thin the layer."]}}}, "SiO₂": {"form": "a layer of C₄H₉S from BuSH, held by S–Si bonds, in place of some of the face's OH (BuSH + OH* → C₄H₉S* + H₂O)", "molecules_in_the_cell": 5, "molecules_per_nm2": 3.4, "height_Å": 3.5, "bonds_to_the_face": {"S–Si": {"for_each_molecule": 1.0, "mean_Å": 2.11}}, "share_of_the_face_hidden_from_above": 0.94, "widest_opening_from_above_Å": 1.6, "widest_opening_with_one_missing_Å": 2.4, "face's_protons_left_in_the_cell": {"O–H": 1}, "energy_of_adding_the_first_eV": {"r²SCAN+rVV10": 0.24, "rev-vdW-DF2": 0.19, "optB88-vdW": 0.06, "HSE06-D3(BJ)": 0.06, "ωB97M-V": 0.2, "spread": "0.18 eV (75%)"}, "notes_on_the_results": {"doubts": ["By r²SCAN+rVV10 this form wouldn't be taken up in 100 s at 100 Pa and then stay for a second, between 100 and 300 °C, so the layer may not form.", "At 200 °C, with the inhibitor at 100 Pa and what it gives off at 0.1 Pa, this layer's free energy is about 1.7 eV a cell above that of the clean face, by r²SCAN+rVV10 and a lone molecule's thermal terms. So it would fill only with more of the inhibitor, or less of that gas."]}}}, "precursor_on_a_full_layer": {"CoSi₂(111)": {"note": "These take the layer as given, though r²SCAN+rVV10 doesn't show it to stay at 350 °C.", "cell": "1.10 nm², with 141 atoms in the slab and its layer, 3×3 k-points and a cutoff of 540 eV", "whole_molecule": {"held_by": "no bond or hydrogen bond, going by distances", "shortest_distances_Å": {"its O to an inhibitor's H": 2.49}, "height_of_its_Ru_above_the_undisturbed_layer's_highest_heavy_atom_Å": 0.8, "bader_charge_of_the_bound_molecule_e": -0.02, "binding_energy_eV": {"r²SCAN+rVV10": -0.5, "rev-vdW-DF2": -0.39, "optB88-vdW": -0.66, "spread": "0.27 eV (54%)"}, "vibrations": "estimated", "desorption": {"log10_rate_constant_per_second": {"r²SCAN+rVV10": ["at once", "at once", "at once"], "rev-vdW-DF2": ["at once", "at once", "at once"], "optB88-vdW": [11.0, 12.3, "at once"]}}}, "fastest_reaction_by_r²SCAN+rVV10_at_250_C": {"equation": "[C₄H₉S]* + Ru(tmm)(CO)₃ → [C₄H₉S]Ru(tmm)(CO)₂* + CO, where the inhibitor's group is in square brackets", "sort": "an attack at a lone pair of the inhibitor's S", "lengths_at_its_top_Å": {"Ru–C, parting": 3.01, "Ru–S, forming": 3.15}, "barrier_eV": {"r²SCAN+rVV10": 2.64, "rev-vdW-DF2": 2.44, "optB88-vdW": 2.21, "spread": "0.43 eV (16%)"}, "top_eV": {"r²SCAN+rVV10": 2.15, "rev-vdW-DF2": 2.05, "optB88-vdW": 1.55, "spread": "0.60 eV (28%)"}, "reaction_energy_with_the_by_product_in_the_gas_eV": {"r²SCAN+rVV10": 1.81, "rev-vdW-DF2": 1.67, "optB88-vdW": 1.26, "spread": "0.55 eV (30%)"}, "desorption_barrier_of_the_by_product_eV": "The products lie under 0.1 eV higher apart than where the path ended, which may be a strained state.", "vibrations": "estimated", "log10_prefactor_per_second_at_250_C": 12.1}, "log10_rate_of_the_fastest_reaction_per_site_per_second": {"r²SCAN+rVV10": [-27.6, -22.6, -19.2], "rev-vdW-DF2": [-26.4, -21.7, -18.4], "optB88-vdW": [-20.5, -16.9, -14.4], "spread": [7.1, 5.7, 4.8]}}, "SiO₂": "It wasn't calculated, since this layer isn't shown to stay at any of these temperatures, by any of the methods."}, "precursor_on_a_layer_with_one_molecule_missing": {"CoSi₂(111)": {"note": "These take the layer as given, though r²SCAN+rVV10 doesn't show it to stay at 350 °C.", "cell": "1.10 nm², with 126 atoms in the slab and its layer, 3×3 k-points and a cutoff of 540 eV", "whole_molecule": {"held_by": "no bond or hydrogen bond, going by distances", "shortest_distances_Å": {"its O to an inhibitor's H": 2.53}, "height_of_its_Ru_above_the_undisturbed_layer's_highest_heavy_atom_Å": -0.3, "bader_charge_of_the_bound_molecule_e": -0.03, "binding_energy_eV": {"r²SCAN+rVV10": -0.66, "rev-vdW-DF2": -0.58, "optB88-vdW": -0.86, "spread": "0.28 eV (42%)"}, "vibrations": "estimated", "desorption": {"log10_prefactor_per_second_at_250_C": 17.6, "log10_rate_constant_per_second": {"r²SCAN+rVV10": [11.1, 12.3, "at once"], "rev-vdW-DF2": [11.9, "at once", "at once"], "optB88-vdW": [8.6, 10.4, 11.5], "spread": [3.3, null, null]}}}, "fastest_reaction_by_r²SCAN+rVV10_at_250_C": {"equation": "[C₄H₉S]* + Ru(tmm)(CO)₃ → [C₄H₉S]Ru(tmm)(CO)₂* + CO, where the inhibitor's group is in square brackets", "doubts": ["Some of these results are doubtful; see the notes after them."], "sort": "an attack at a lone pair of the inhibitor's S", "lengths_at_its_top_Å": {"Ru–C, parting": 2.92, "Ru–S, forming": 3.74}, "barrier_eV": {"r²SCAN+rVV10": 1.21, "rev-vdW-DF2": 1.39, "optB88-vdW": 1.44, "spread": "0.23 eV (19%)"}, "top_eV": {"r²SCAN+rVV10": 0.56, "rev-vdW-DF2": 0.81, "optB88-vdW": 0.58, "spread": "0.25 eV (45%)"}, "reaction_energy_with_the_by_product_in_the_gas_eV": {"r²SCAN+rVV10": 0.85, "rev-vdW-DF2": 0.89, "optB88-vdW": 0.56, "spread": "0.33 eV (39%)"}, "desorption_barrier_of_the_by_product_eV": {"r²SCAN+rVV10": 0.56, "rev-vdW-DF2": 0.35, "optB88-vdW": 0.27, "spread": "0.29 eV (52%)"}, "vibrations": "estimated", "log10_prefactor_per_second_at_250_C": 11.1, "notes_on_the_results": {"doubts": ["Its saddle wasn't followed down to the reactants and the products."]}}, "log10_rate_of_the_fastest_reaction_per_site_per_second": {"r²SCAN+rVV10": [-9.7, -8.4, -7.4], "rev-vdW-DF2": [-12.7, -10.8, -9.5], "optB88-vdW": [-10.0, -8.6, -7.6], "spread": [3.0, 2.4, 2.1]}}, "SiO₂": "It wasn't calculated, since this layer isn't shown to stay at any of these temperatures, by any of the methods."}, "comparison": {"about": "These are calculated steps on ideal slabs, and no forecast of whether or where a film grows, even where the methods agree. A rule that we built on such steps called 22 of 50 published cases of selective deposition rightly (44%), where always saying “no selectivity” gets 25. What follows comes from the same states as the rates above. The precursor's uptake is how often an empty site gains it for at least a second. Where the bound molecule stays that long, every collision is assumed to count, less any that a calculated saddle before that state turns back. Otherwise it's the collisions times the chance of its likeliest reaction that leaves its central atom there. It has a range where a product can fall back or carry that atom off, or where the whole molecule, if it ignored its neighbours, would fill most sites but leaves within a second, as the further step that uses that state up takes a second or no time. Where r²SCAN+rVV10 has a by-product leave within that second, its calculated exit is the further step, and gives no range. By our own criterion the inhibitor stays where a lone molecule takes the layer's form within 100 s at 100 Pa, and then can't return to the gas within a second. A form that loses an H to a metal, or an acidic one to a bare metallic nitride's N or a metal's adsorbed O (whose hop to the metal is assumed), stays instead unless it's over 0.2 eV uphill in free energy, with that H adsorbed or gone as H₂ at 0.1 Pa, and always where we lack the H's energy. The layer is then taken to be complete, unless heat removes one of its molecules, or takes one over the top of a scission on a metal (other than a β hydrogen's), within a second, which may only thin it, and the precursor then has no rate. Nor has it where a form that wouldn't last crosses such a top, or loses one of two fragments other than H, sooner than it returns to the gas. Otherwise, where no form stays the surface is taken to be clean, though a few molecules may still break there, and where only another form does, whose layer wasn't calculated, the precursor has no rate. A layer is full by our own cut-off on what a further molecule gains, and a missing molecule's site is as it was before the inhibitor came. Further bonds, cross-links and reactions of a molecule's leftover ligands are left out, and only a few sorts of loss were searched. A form that has given off a by-product is assumed not to return, though on a hydroxylated oxide it might, by taking a neighbouring OH's proton.", "the_inhibitor's_fate": {"CoSi₂(111)": {"r²SCAN+rVV10": ["stays", "stays", "thins or decomposes"], "rev-vdW-DF2": ["stays", "thins or decomposes", "thins or decomposes"], "optB88-vdW": ["stays", "thins or decomposes", "thins or decomposes"]}, "SiO₂": {"r²SCAN+rVV10": ["reacts too slowly to stay", "reacts too slowly to stay", "reacts too slowly to stay"], "rev-vdW-DF2": ["reacts too slowly to stay", "reacts too slowly to stay", "reacts too slowly to stay"], "optB88-vdW": ["reacts too slowly to stay", "reacts too slowly to stay", "reacts too slowly to stay"], "HSE06-D3(BJ)": ["reacts too slowly to stay", "reacts too slowly to stay", "reacts too slowly to stay"], "ωB97M-V": ["reacts too slowly to stay", "reacts too slowly to stay", "reacts too slowly to stay"]}}, "log10_of_the_precursor's_uptake_on_CoSi₂(111)_over_that_on_SiO₂": {"without the inhibitor": {"r²SCAN+rVV10": [7.6, 8.0, "7.0 to 9.6"], "rev-vdW-DF2": [8.5, "7.9 to 9.6", "7.0 to 10.5"], "optB88-vdW": [4.5, "4.7 to 6.4", "3.7 to 8.3"], "spread": [4.0, 3.3, 3.3]}}, "at_250_C": {"the inhibitor": "By r²SCAN+rVV10, on CoSi₂(111) the inhibitor stays, and on SiO₂ it reacts too slowly to stay. On CoSi₂(111) heat breaks up a better-held molecule of the layer in very roughly 10^1 s (C₄H₉S* → C₄H₉* + S*, -0.7 eV), though its fragments may rejoin. What that leaves can differ from the calculated gap. On CoSi₂(111) no rate is given for the layer's loss by H₂. By rev-vdW-DF2 and optB88-vdW, on CoSi₂(111) it thins or decomposes.", "without the inhibitor": "By r²SCAN+rVV10, on CoSi₂(111) the precursor binds by 3.2 eV and stays, and is assumed to be taken up at every collision, which is an upper limit, as any barrier on its way in is left out. On CoSi₂(111) its bound state already has a bond far longer than in the gas, and so is partly reacted. On CoSi₂(111) the face has to rearrange to reach its bound state. On SiO₂ the precursor is taken up by reacting (O–H* + Ru(tmm)(CO)₃ → O–Ru(CO)₃(tmm·H)*), at about 10^-4 s⁻¹. Its calculated uptake is at least tenfold faster on CoSi₂(111) by all 3 methods."}}, "run_times": {"about": "Measured hours of all the calculations that this pair draws on, most of which other records share. A card is a GPU.", "programs": ["dft", "dft", "PET-MAD-S 1.6.0", "simple-dftd3 1.7"], "r²SCAN+rVV10": {"core_hours": 1177.85}, "rev-vdW-DF2": {"core_hours": 113.01}, "optB88-vdW": {"core_hours": 114.57}, "HSE06-D3(BJ)": {"core_hours": 1.42, "card_hours": 0.14}, "ωB97M-V": {"core_hours": 5.22, "card_hours": 0.27}, "searches, and other runs": {"core_hours": 548.52, "card_hours": 0.23}}}